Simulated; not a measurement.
{"material": "amorphous SiO₂/largely crystalline HfO₂ with an oxide layer of 75% Dy and 25% Cs", "family": "dipole layers between amorphous silica and largely crystalline hafnia", "design": {"dopant": "Dy", "codopant": "Cs", "share": 25}, "added_cations_1e14_per_cm2": {"Cs": 1.81, "Dy": 5.44}, "method": "Learned potentials made this structure. NEP89 quenched the two films, and PET-MAD relaxed them, and then, with every mass set to 25 u, melted the middle of the stack at 5000 K, held it at 3200 K for 4.5 ps, cooled it to 1400 K in 9 ps and then to 100 K, and relaxed it. r²SCAN in our DFT code at 500 eV (PAW, Γ point, dipole correction) then relaxed it for up to 12 steps, towards 0.12 eV/Å. Atoms tagged 0 stayed where the potentials put them, and those tagged 2 moved as one body. The undoped stacks' and crystalline oxides' values were calculated beforehand in our DFT code, with the same PAW files. A threshold shift is the vacuum step of a blank, which is the same stack with a layer of HfO₂, less this stack's. The learned potential is poor for open 4f shells, so it melted Y in place of Dy, and only the DFT relaxation tells the two apart. There Dy is trivalent, with its 4f electrons held in the core, so their levels are left out of the gap.", "check_against_measurements": "This method missed its check: for six elements, differences between mean shifts were 0.32 V off, where 0.25 was allowed and predicting no change gives 0.44. That supports a large change's direction, and not its size. The other quantities are unchecked. No measured shift was compared for Cs. Measured with Dy alone, in other stacks: about −0.25 V from a 1 nm cap, of which an unknown share reached the interface (Van Elshocht et al., Journal of Vacuum Science and Technology B 27, 209, 2009).", "limits": "There is no silicon channel, gate metal or fixed charge, and the layer was put at the interface by hand. The potentials have no explicit long-range electrostatics. PET-MAD's energies favour large dipoles more than r²SCAN's do, so it probably exaggerates differences between layers. The slab's free faces can set its gap. The melt's height is fixed by an assumed volume for each oxide, which the added thickness mostly repeats.", "note": "This is one small glass. Its step scatters from glass to glass by 0.6 to 1.2 V, depending on the layer, so only the mean of many is a prediction. A state's shares are as our DFT code divides it among the atoms, and another division would give other shares.", "caution": "Some of these results are doubtful; see the notes after them.", "zero_of_the_shifts": "The blank only adds HfO₂ to HfO₂, which should shift nothing, yet its vacuum step lies 0.26 ± 0.05 V from that of the stack with no layer, for an unknown cause. So the zero of these shifts is unsure by about that much, and those from the blank were mostly more negative than the measured ones.", "threshold_shift_of_all_cells_V": {"mean": -0.76, "standard_error": 0.079, "cells": 125, "mean_from_the_stack_with_no_layer": -0.489}, "r2SCAN": {"vacuum_step_hafnia_less_silica_eV": -1.137, "slab_gap_eV": 3.757, "highest_filled_state_shares": {"O": 0.95, "Si": 0.0, "Hf": 0.01, "Dy": 0.04, "Cs": 0.0}, "lowest_empty_state_shares": {"O": 0.47, "Si": 0.0, "Hf": 0.53, "Dy": 0.0, "Cs": 0.0}, "threshold_shift_V": -0.324, "largest_force_left_eV_per_angstrom": 0.094, "dopants": {"Cs": {"effective_coordination_number": 7.29, "oxygen_bond_angstrom": 3.13, "share_of_its_oxygens_on_Si": 0.73, "share_of_its_oxygens_on_Hf": 0.27}, "Dy": {"effective_coordination_number": 5.31, "oxygen_bond_angstrom": 2.268, "share_of_its_oxygens_on_Si": 0.43, "share_of_its_oxygens_on_Hf": 0.75}}, "Si_O_Si_bridges": 41, "oxygens_on_one_Si": 14, "O_O_bonds": 0}, "structure_from_the_learned_potentials": {"cell_angstrom": [10.5, 10.5, 30.0], "elements": "O Si O O O O O O O O O O O Si Si Si O O Si Si O O O O Si Si O Si Si O Si O Si O O O O Si O Si Si O O O Si O O O O O Si O O O O O O O Si O Si O Si O O Si Si Si Si O O O Hf O O Hf Hf O O O O O O O O O O O O Hf O O O Hf O Hf O O O O O O Hf O Hf O O Hf Hf Hf O O Hf O O O Hf Hf O O O O Hf O Hf Hf O Hf O Hf O Hf O O Hf Hf O O O Hf O O O Hf O Dy Dy Cs Cs Dy Dy O O O Dy Dy O O O O O O", "tags": "011001110001000011001101111100011001001110000010100101100001111000110011111211222221112122211112112122211122112122221122112121221122211222111212111111111111111111", "positions_angstrom": [[9.02, 7.674, 6.28], [3.862, 9.182, 13.41], [1.173, 7.247, 10.789], [6.569, 7.898, 8.89], [5.704, 0.952, 7.931], [3.378, 6.989, 17.382], [5.492, 5.825, 13.468], [1.954, 2.014, 9.775], [7.184, 9.766, 6.342], [5.627, 4.313, 5.714], [6.888, 3.154, 7.598], [1.516, 3.666, 11.685], [9.786, 10.264, 6.239], [10.114, 6.482, 6.618], [3.222, 9.884, 6.56], [6.782, 3.162, 5.97], [4.032, 8.142, 14.647], [3.344, 0.077, 14.11], [4.653, 4.762, 6.979], [9.652, 3.538, 6.254], [5.808, 6.095, 10.669], [1.704, 4.712, 9.254], [3.261, 10.345, 8.112], [5.778, 2.658, 9.957], [6.364, 5.585, 12.116], [2.069, 6.176, 9.936], [1.933, 9.847, 10.345], [2.926, 4.407, 12.117], [9.175, 4.836, 8.876], [6.327, 1.685, 5.48], [5.993, 0.391, 6.408], [6.807, 10.04, 10.365], [3.087, 0.412, 15.69], [0.166, 2.249, 6.113], [3.303, 5.57, 6.555], [2.802, 4.864, 13.608], [5.41, 5.811, 7.945], [2.508, 6.942, 6.972], [7.809, 10.137, 12.793], [5.591, 2.826, 11.546], [7.695, 8.814, 9.639], [2.224, 7.022, 8.564], [3.272, 8.268, 6.479], [9.987, 6.098, 8.21], [8.67, 9.215, 6.77], [1.891, 0.118, 5.938], [0.257, 9.229, 12.319], [4.352, 3.371, 7.816], [6.025, 1.41, 12.167], [10.084, 5.055, 5.808], [0.534, 0.724, 6.642], [9.992, 3.97, 10.099], [1.067, 7.062, 6.26], [6.856, 2.491, 17.035], [6.651, 3.955, 12.016], [8.748, 9.251, 8.392], [8.274, 3.358, 5.398], [9.363, 3.619, 7.837], [5.638, 2.512, 8.404], [4.104, 3.294, 11.889], [6.462, 10.335, 11.971], [1.381, 5.705, 18.848], [1.146, 3.467, 10.123], [4.597, 10.316, 5.84], [0.81, 0.624, 8.272], [6.348, 6.304, 9.145], [1.489, 8.71, 11.478], [1.884, 7.049, 18.052], [2.168, 0.381, 9.161], [7.698, 5.417, 9.14], [5.209, 9.468, 12.542], [3.152, 5.65, 11.043], [6.883, 4.704, 17.305], [8.773, 1.381, 19.597], [7.547, 8.889, 20.854], [2.055, 0.861, 24.169], [0.096, 9.71, 17.327], [0.242, 9.075, 21.036], [3.804, 7.26, 24.601], [3.804, 10.067, 24.541], [7.303, 10.069, 24.549], [7.306, 2.01, 24.6], [3.804, 4.818, 24.547], [7.244, 3.708, 20.998], [6.261, 6.246, 19.797], [5.698, 5.999, 16.142], [9.044, 4.864, 22.593], [10.265, 3.112, 16.865], [9.053, 7.586, 22.785], [9.053, 0.864, 24.171], [5.553, 10.112, 22.588], [4.421, 0.021, 16.566], [1.717, 5.089, 16.105], [4.704, 0.87, 20.968], [9.28, 0.488, 16.652], [2.054, 6.112, 24.174], [7.992, 4.611, 15.618], [0.636, 0.094, 18.981], [9.043, 10.113, 22.587], [2.22, 8.208, 19.188], [7.302, 4.82, 24.555], [5.553, 4.864, 22.592], [5.555, 0.863, 24.173], [2.588, 3.261, 18.542], [5.456, 4.553, 20.41], [3.925, 9.212, 20.967], [3.804, 2.008, 24.599], [0.305, 3.449, 23.073], [8.679, 2.067, 17.757], [2.199, 4.385, 20.159], [2.052, 4.86, 22.591], [9.051, 9.026, 18.633], [3.806, 8.698, 23.07], [2.055, 2.334, 22.782], [5.554, 7.585, 22.788], [2.052, 10.109, 22.586], [1.975, 9.827, 20.308], [7.748, 7.552, 19.148], [0.302, 10.068, 24.539], [0.305, 7.26, 24.599], [7.052, 8.237, 14.887], [5.881, 1.119, 19.58], [0.305, 8.697, 23.069], [8.465, 4.057, 18.527], [7.304, 3.454, 23.076], [9.105, 10.086, 20.365], [7.306, 7.262, 24.602], [3.805, 3.449, 23.073], [0.365, 3.748, 20.862], [9.031, 4.512, 20.413], [0.306, 2.009, 24.598], [9.053, 6.114, 24.176], [5.557, 2.336, 22.787], [9.078, 6.369, 20.103], [7.264, 6.308, 14.673], [5.555, 6.113, 24.177], [9.054, 2.337, 22.785], [0.303, 4.818, 24.544], [6.038, 8.464, 18.36], [1.694, 3.301, 16.806], [3.939, 3.124, 20.978], [2.054, 7.583, 22.784], [3.039, 2.049, 15.969], [7.304, 8.703, 23.073], [2.804, 8.525, 12.398], [9.931, 5.75, 16.375], [3.671, 6.017, 15.124], [9.429, 0.992, 10.541], [8.594, 2.215, 14.066], [5.535, 8.565, 16.292], [4.447, 7.591, 19.496], [7.747, 6.26, 12.622], [3.711, 5.691, 20.388], [8.548, 8.117, 10.755], [4.751, 1.897, 17.911], [8.914, 8.256, 12.889], [5.317, 3.996, 18.485], [8.034, 6.47, 17.443], [0.635, 7.62, 17.156], [9.314, 6.804, 14.682], [1.714, 10.278, 16.248], [3.19, 0.842, 19.726]]}, "structure_after_r2SCAN": {"cell_angstrom": [10.5, 10.5, 30.0], "elements": "O Si O O O O O O O O O O O Si Si Si O O Si Si O O O O Si Si O Si Si O Si O Si O O O O Si O Si Si O O O Si O O O O O Si O O O O O O O Si O Si O Si O O Si Si Si Si O O O Hf O O Hf Hf O O O O O O O O O O O O Hf O O O Hf O Hf O O O O O O Hf O Hf O O Hf Hf Hf O O Hf O O O Hf Hf O O O O Hf O Hf Hf O Hf O Hf O Hf O O Hf Hf O O O Hf O O O Hf O Dy Dy Cs Cs Dy Dy O O O Dy Dy O O O O O O", "tags": "011001110001000011001101111100011001001110000010100101100001111000110011111211222221112122211112112122211122112122221122112121221122211222111212111111111111111111", "positions_angstrom": [[9.02, 7.674, 6.28], [4.069, 9.171, 13.376], [1.268, 7.267, 10.842], [6.569, 7.898, 8.89], [5.704, 0.952, 7.931], [3.915, 7.102, 17.312], [5.746, 5.724, 13.488], [1.951, 2.02, 9.783], [7.184, 9.766, 6.342], [5.627, 4.313, 5.714], [6.888, 3.154, 7.598], [1.589, 3.711, 11.69], [9.786, 10.264, 6.239], [10.114, 6.482, 6.618], [3.222, 9.884, 6.56], [6.782, 3.162, 5.97], [4.316, 8.129, 14.594], [3.731, 0.119, 14.07], [4.653, 4.762, 6.979], [9.652, 3.538, 6.254], [5.88, 6.081, 10.7], [1.725, 4.729, 9.262], [3.261, 10.345, 8.112], [5.744, 2.63, 9.956], [6.542, 5.516, 12.084], [2.112, 6.188, 9.942], [1.99, 9.85, 10.351], [3.009, 4.45, 12.105], [9.175, 4.836, 8.876], [6.327, 1.685, 5.48], [5.993, 0.391, 6.408], [6.885, 10.085, 10.312], [3.604, 0.503, 15.65], [0.166, 2.249, 6.113], [3.303, 5.57, 6.555], [2.938, 4.993, 13.574], [5.41, 5.811, 7.945], [2.508, 6.942, 6.972], [7.904, 10.151, 12.744], [5.637, 2.796, 11.548], [7.71, 8.814, 9.621], [2.224, 7.022, 8.564], [3.272, 8.268, 6.479], [9.987, 6.098, 8.21], [8.67, 9.215, 6.77], [1.891, 0.118, 5.938], [0.337, 9.275, 12.329], [4.352, 3.371, 7.816], [6.041, 1.37, 12.16], [10.084, 5.055, 5.808], [0.534, 0.724, 6.642], [10.021, 3.977, 10.098], [1.067, 7.062, 6.26], [7.367, 2.533, 17.055], [6.768, 3.884, 11.945], [8.748, 9.251, 8.392], [8.274, 3.358, 5.398], [9.363, 3.619, 7.837], [5.638, 2.512, 8.404], [4.179, 3.313, 11.941], [6.556, 10.326, 11.92], [1.965, 5.893, 18.88], [1.174, 3.488, 10.137], [4.597, 10.316, 5.84], [0.81, 0.624, 8.272], [6.348, 6.304, 9.145], [1.581, 8.737, 11.516], [2.407, 7.176, 17.967], [2.168, 0.381, 9.161], [7.698, 5.417, 9.14], [5.358, 9.352, 12.407], [3.245, 5.65, 10.988], [7.373, 4.802, 17.36], [9.314, 1.466, 19.58], [8.089, 8.976, 20.8], [2.623, 0.991, 24.126], [0.636, 9.808, 17.324], [0.822, 9.192, 20.993], [4.372, 7.39, 24.558], [4.372, 10.197, 24.498], [7.871, 10.199, 24.506], [7.874, 2.14, 24.557], [4.373, 4.947, 24.504], [7.801, 3.839, 20.962], [6.792, 6.243, 19.508], [6.14, 5.989, 16.129], [9.612, 4.994, 22.55], [10.778, 3.159, 16.814], [9.621, 7.715, 22.742], [9.622, 0.993, 24.128], [6.121, 10.242, 22.545], [4.945, 0.043, 16.471], [2.205, 5.148, 16.162], [5.264, 0.98, 20.933], [9.794, 0.546, 16.651], [2.623, 6.242, 24.131], [8.439, 4.611, 15.644], [1.176, 0.244, 18.958], [9.611, 10.243, 22.544], [2.762, 8.398, 19.045], [7.87, 4.95, 24.512], [6.121, 4.994, 22.549], [6.124, 0.992, 24.13], [3.04, 3.365, 18.532], [6.0, 4.636, 20.366], [4.472, 9.307, 20.911], [4.372, 2.138, 24.556], [0.873, 3.578, 23.03], [9.202, 2.15, 17.747], [2.747, 4.528, 20.132], [2.62, 4.989, 22.548], [9.631, 9.096, 18.614], [4.374, 8.828, 23.027], [2.623, 2.463, 22.739], [6.123, 7.715, 22.745], [2.62, 10.238, 22.543], [2.535, 9.96, 20.241], [8.281, 7.66, 19.054], [0.87, 10.197, 24.496], [0.873, 7.39, 24.556], [7.388, 8.139, 14.739], [6.475, 1.213, 19.588], [0.873, 8.827, 23.026], [9.025, 4.146, 18.489], [7.872, 3.583, 23.033], [9.657, 10.177, 20.338], [7.874, 7.391, 24.559], [4.373, 3.579, 23.03], [0.927, 3.878, 20.83], [9.588, 4.623, 20.373], [0.874, 2.138, 24.555], [9.621, 6.244, 24.134], [6.125, 2.465, 22.744], [9.554, 6.475, 20.072], [7.636, 6.195, 14.603], [6.124, 6.243, 24.134], [9.623, 2.467, 22.742], [0.871, 4.948, 24.501], [6.554, 8.553, 18.264], [2.201, 3.335, 16.786], [4.492, 3.228, 20.938], [2.622, 7.712, 22.741], [3.614, 2.14, 15.94], [7.872, 8.832, 23.03], [2.888, 8.598, 12.453], [10.39, 5.797, 16.253], [4.058, 6.001, 15.068], [9.505, 0.984, 10.588], [8.754, 2.087, 14.147], [5.903, 8.5, 16.22], [4.966, 7.684, 19.427], [7.969, 6.14, 12.532], [4.301, 5.81, 20.39], [8.553, 8.105, 10.736], [5.3, 1.91, 17.885], [9.014, 8.247, 12.84], [5.816, 3.99, 18.481], [8.582, 6.56, 17.368], [1.149, 7.696, 17.056], [9.656, 6.746, 14.532], [2.228, 10.43, 16.256], [3.812, 0.939, 19.615]]}, "notes_on_the_results": {"known_limit": "Where our DFT code holds a lanthanide's 4f shell in the core, it uses pslibrary's PAW files with an added f projector. That projector was set by agreement with VASP, so a repeat in VASP isn't wholly independent. "}, "run_times": ["melt and quench of 2 cells with the learned potential PET-MAD, 64 runs (162 atoms): 1,912 to 5,877 s each on 4 vCPUs (AMD EPYC, Intel Xeon).", "r²SCAN relaxation in our DFT code, 126 runs (162 atoms): 134 to 1,678 s each on 16 vCPUs (AMD EPYC, Intel Xeon).", "HSE06 single point in our DFT code, 4 runs (162 atoms): 499 to 772 s each on 16 vCPUs (AMD EPYC)."]}